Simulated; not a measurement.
{"formula": "KLiZnH4", "space_group": "P6_3", "property": "relaxed structure and formation energy", "method": {"name": "r²SCAN", "program": "dft", "known_error": "On compounds other than oxides and halides in our tests, it missed measured formation enthalpies by 0.06 eV per atom and volumes by 1.6% on average. Its competing phases and elements may have used any of our builds. Put on one zero, their energies agreed within 0.13 meV per atom in nine of ten, but about one magnetic run in fifty ended in another state."}, "notes": ["A learned potential took the relaxation's first steps, and DFT finished it. No distortion of lower symmetry was looked for, except any that an order of spins or orbitals brings, so the crystal may be unstable against one.", "The hull is built from a list of measured and predicted phases of these elements, in the same method. Most of those were relaxed by a learned potential and then loosely by DFT, which in a few left the potential's cell as it was.", "The formation energy leaves out zero-point energy, which matters with so much hydrogen.", "A label such as H1 counts that element's sites, in the structure's order.", "The formation energy is relative to bcc K, bcc Li, hcp Zn and H₂ molecules.", "Our list of phases has no other structure of this formula, so none was compared.", "The gap in r²SCAN is typically 20 to 30% too narrow, by our tests."], "values": {"formation_energy_eV_per_atom": -0.304, "energy_above_hull_meV_per_atom": 0, "cohesive_energy_eV_per_atom": 2.2, "band_gap_eV": 4.84, "gap_is_direct": false, "least_direct_gap_eV": 4.94, "density_g_per_cm3": 1.93, "volume_Å3_per_atom": 14.16, "magnetic_order": "none", "dimensions_of_bonding": 3, "is_polar": true, "nearest_neighbours_Å": {"Zn–H": 1.63, "Li–H": 1.83, "K–H": 2.8}, "neighbours": {"K": "9 H (3 at 2.80, 3 at 2.84 and 3 at 2.96 Å)", "Li": "4 H (3 at 1.83 and 1 at 1.85 Å) [LiH₄, with angles of 102 and 116°]", "Zn": "4 H (3 at 1.63 and 1 at 1.65 Å) [ZnH₄ tetrahedron]", "H1": "1 Zn at 1.65 Å, 1 Li at 1.85 Å and 3 K at 2.96 Å", "H2": "1 Zn at 1.63 Å, 1 Li at 1.83 Å and 2 K at 2.80 and 2.84 Å"}, "shortest_distances_of_other_pairs_Å": {"Li–Zn": 3.08, "K–Zn": 3.43, "K–Li": 3.44}, "lowest_mixture_of_other_formulas": [{"formula": "K2ZnH4", "space_group": "Pnma", "share_of_atoms": 0.5, "formation_energy_eV_per_atom": -0.327, "structure_is_from": "the Materials Project"}, {"formula": "Li2ZnH4", "space_group": "Pnma", "share_of_atoms": 0.5, "formation_energy_eV_per_atom": -0.282, "structure_is_by_analogy": true}], "energy_above_that_mixture_meV_per_atom": 0}, "structure": {"cell": {"a": 5.119, "c": 8.737}, "sites": [["K", "2a", 0, 0, 0], ["Li", "2b", "1/3", "2/3", 0.2018], ["Zn", "2b", "1/3", "2/3", 0.8017], ["H", "2b", "1/3", "2/3", 0.99], ["H", "6c", 0.0302, 0.6683, 0.7467]], "relaxed_in": "r²SCAN", "before_relaxation": {"source": "a calculated one, made by putting other elements into a structure from the Materials Project or the Crystallography Open Database and relaxing it with the learned potential PET-OMat", "space_group": "P6_3", "cell": {"a": 5.174, "c": 8.849}, "sites": [["K", "2a", 0, 0, 0], ["Li", "2b", "1/3", "2/3", 0.2006], ["Zn", "2b", "1/3", "2/3", 0.8019], ["H", "2b", "1/3", "2/3", 0.9906], ["H", "6c", 0.0278, 0.6646, 0.7469]]}}, "notes_on_the_results": {"notes": ["Through its 4 H, Li shares corners with 4 Zn. Through its 4 H, Zn shares corners with 4 Li. That count leaves out K.", "No moments survive from a start with parallel spins.", "The band gap is indirect, from a point near k = (0.08, 0, 0) to a point near k = (0.33, 0, 0). The least direct gap lies at a point near k = (0.23, 0.01, 0). Here k is in the reciprocal axes of the conventional cell."]}, "run_times": {"relaxation_and_ground_state": ["The learned potential PET-MAD, first guess at the structure, which DFT may not use (14 atoms): 12 s on 4 vCPUs (AMD EPYC).", "r²SCAN single point, 2 runs (14 atoms): 15 s (75 k-points, spin-polarised) and 15 s (320 k-points) on 4 vCPUs (Intel Xeon).", "r²SCAN relaxation (14 atoms, 75 k-points, 6 steps): 13 s on 4 vCPUs (Intel Xeon).", "r²SCAN single point with band energies, 2 runs (14 atoms, 75 k-points): 19 s (bands at 60 k-points) and 19 s (bands at 42 k-points) on 4 vCPUs (Intel Xeon).", "Together these used 6.2 vCPU-minutes."]}}